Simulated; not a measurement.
{"formula": "SrLaAgTe3", "space_group": "Cmcm", "property": "Bader charges", "method": {"name": "r²SCAN+rVV10, with Bader's analysis of the density", "program": "our DFT code", "known_error": "In our tests on over 100 crystals, our DFT code's and VASP's mean charges of an element differed by 0.01 e in the median, and by about 0.3 e at most, in perchlorates, where our DFT code's match a calculation with all the electrons."}, "notes": ["Sites are numbered by element in the order of the structure's list, and are given only where an element's atoms differ by 0.05 e or more.", "A Bader charge is not an oxidation state: in a salt it's usually smaller, and in an alloy it also counts how the atoms share the space.", "Our own script averages the atoms' charges, and gives any maximum of the density on a bond between two like atoms of a non-metal or metalloid to those atoms.", "The values leave out spin–orbit coupling.", "The remaining notes are on the crystal's structure and ground state.", "r²SCAN+rVV10 puts Cu's and Ag's filled d levels too high, so such a compound's gap is typically 0.6 to 1.1 eV too narrow, and can close.", "With spin–orbit coupling a gap in r²SCAN+rVV10 is usually too narrow, so it needn't be nearer the real one than the gap without."], "structure": {"cell": {"a": 4.508, "b": 14.776, "c": 11.766}, "sites": [["Ag", "4c", 0, 0.4744, 0.25], ["Sr", "4c", 0, 0.7579, 0.25], ["La", "4a", 0, 0, 0], ["Te", "4c", 0, 0.0909, 0.25], ["Te", "8f", 0, 0.3536, 0.0668]], "relaxed_in": "r²SCAN+rVV10", "starting_structure": "a calculated one from the Alexandria database"}, "values": {"mean_charges_e": {"Ag": -0.02, "Sr": 1.51, "La": 1.73, "Te": -1.07}, "charges_of_unlike_sites_e": {"Te1": -1.03, "Te2": -1.09}, "mean_basin_volumes_Å3": {"Ag": 23.0, "Sr": 21.2, "La": 22.9, "Te": 43.0}}, "ground_state": {"method": "r²SCAN+rVV10", "program": "our DFT code", "energy_above_hull_meV_per_atom": 15, "magnetic_order": "none"}, "run_times": {"this_property": ["Our DFT code, r²SCAN+rVV10 single point with Bader charges (12 atoms, 120 k-points): 46 s on 4 vCPUs (AMD EPYC)."]}}